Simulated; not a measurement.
{"formula": "ZrRhBi", "space_group": "F-43m", "property": "effective masses", "method": {"name": "r²SCAN without spin–orbit coupling or phonons, as the bare bands' conductivity masses, averaged over each edge's carriers at 300 K", "program": "The DFT code and BoltzTraP2 26.3.1", "known_error": "We have no test on the edges of a gap that may lie between d levels, whose masses depend strongly on the functional."}, "notes": ["The distance to the next band is the least at one k-point, among the states within 0.1 eV of the edge.", "Spin–orbit coupling on its heavy atoms can change the masses markedly.", "Spin–orbit coupling splits a degenerate valence top, and in our tests on nine cubic crystals made the holes' density-of-states mass 1.8 times lighter."], "caution": "The crystal's structure or ground state is in some doubt; see the notes after the results.", "structure": {"cell": {"a": 6.406}, "sites": [["Zr", "4a", 0, 0, 0], ["Rh", "4c", 0.25, 0.25, 0.25], ["Bi", "4b", 0.5, 0.5, 0.5]], "relaxed_in": "r²SCAN", "starting_structure": "a calculated one, made by putting other elements into a structure from the Materials Project or the Crystallography Open Database and relaxing it with the learned potential PET-OMat"}, "values": {"electron_mass_mₑ": 1.3, "electron_density_of_states_mass_mₑ": 3.7, "effective_density_of_conduction_states_at_300_K_per_cm3": 1.8e+20, "conduction_bottom_at": "X", "distance_to_the_next_conduction_band_eV": 0.36, "hole_mass_mₑ": 0.53, "hole_density_of_states_mass_mₑ": 1.6, "effective_density_of_valence_states_at_300_K_per_cm3": 5e+19, "valence_top_at": "Γ", "distance_to_the_next_valence_band_eV": 0.0}, "ground_state": {"method": "r²SCAN", "program": "dft", "energy_above_hull_meV_per_atom": 0, "magnetic_order": "none"}, "notes_on_the_results": {"notes": ["Three bands meet at the valence top.", "The remaining notes are on the crystal's structure and ground state.", "Spin–orbit coupling narrows the gap in r²SCAN little, if at all. In our tests on such compounds of Pb, Bi or Po, that gap was typically 20 to 30% narrower than HSE06's, which may itself be too wide."]}, "run_times": {"this_property": ["r²SCAN single point with band energies, 6 runs (3 atoms, 5×5×5 k-mesh): from 5 s (bands at 35 k-points) to 14 s (bands at 320 k-points) on 4 vCPUs (AMD EPYC), summing to 53 s.", "BoltzTraP2, band interpolation and Boltzmann transport (3 atoms, 5 bands, 562 irreducible k-points): 31 s on 4 vCPUs (AMD EPYC).", "Together these used 5.6 vCPU-minutes."]}}